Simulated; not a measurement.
{"formula": "Am3TaO7", "space_group": "Cmcm", "property": "Bader charges", "method": {"name": "r²SCAN, with Bader's analysis of the density", "program": "our DFT code", "known_error": "In our tests on over 100 crystals, our DFT code's and VASP's mean charges of an element differed by 0.01 e in the median, and by about 0.3 e at most, in perchlorates, where our DFT code's match a calculation with all the electrons."}, "notes": ["A Bader charge is not an oxidation state: in a salt it's usually smaller, and in an alloy it also counts how the atoms share the space.", "Our own script averages the atoms' charges, and gives any maximum of the density on a bond between two like atoms of a non-metal or metalloid to those atoms.", "The values leave out spin–orbit coupling.", "The remaining notes are on the crystal's structure and ground state.", "Nearly all the compounds of Am from which the hull is built are copies of like elements' compounds, so a missing competing phase is likelier than usual.", "A partly filled 5f shell has several states in r²SCAN, and a calculation can end in one that is up to 0.1 eV per atom above the lowest, with another gap and another ranking of the magnetic orders. In our tests against measurement, r²SCAN bound trivalent americium too weakly, by about 0.8 eV for each Am atom, and tetravalent by 0.4. So it can make americium divalent where it really isn't.", "The ground state's moments on americium are the spins alone, without the orbital moments that spin–orbit coupling brings. In trivalent americium, the usual kind, the orbital moment cancels the spin, so americium may really have no moment.", "r²SCAN puts the filled 5f levels of americium too high and the empty ones too low, so the real gap may be much wider than r²SCAN's, as it was by 1.5 to 2 eV in our tests of three dioxides.", "The ground state's two gaps alone don't show whether spin–orbit coupling has inverted the bands.", "r²SCAN can choose the wrong magnetic order, or give one to a crystal that really has none."], "structure": {"cell": {"a": 7.482, "b": 10.825, "c": 7.702}, "sites": [["Am", "4a", 0, 0, 0], ["Am", "8g", 0.2347, 0.2657, 0.25], ["Ta", "4b", 0, 0.5, 0], ["O", "4c", 0, 0.1326, 0.25], ["O", "4c", 0, 0.4463, 0.25], ["O", "4c", 0, 0.8709, 0.25], ["O", "16h", 0.1952, 0.3774, 0.5285]], "relaxed_in": "r²SCAN", "starting_structure": "a guess, made by putting other elements into another crystal's structure, with its cell estimated from like compounds, by learned potentials and a fit to DFT's volumes"}, "values": {"mean_charges_e": {"Am": 2.08, "Ta": 3.02, "O": -1.32}, "mean_basin_volumes_Å3": {"Am": 17.5, "Ta": 9.1, "O": 13.5}}, "ground_state": {"method": "r²SCAN", "program": "our DFT code", "energy_above_hull_meV_per_atom": 0, "magnetic_order": "ferromagnetic"}, "run_times": {"this_property": ["Our DFT code, r²SCAN single point with Bader charges (22 atoms, 128 k-points, spin-polarised): 62 s on 16 vCPUs (Intel Xeon)."]}}